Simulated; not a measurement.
{"formula": "KTi2Cl7", "space_group": "P2_1/m", "property": "refractive index and optical absorption", "method": {"name": "r²SCAN+U+rVV10 by independent particles, moved to HSE06's gap, without excitons, local fields, phonons or spin–orbit coupling", "program": "dft", "known_error": "We have no test on magnets, and in our tests on 54 other crystals with direct gaps over 1.2 eV, it missed the refractive index measured below the gap by 3% on average."}, "notes": ["In a magnet one shift for all transitions is crude, and those within an ion's own shell, which colour many such crystals, are missing.", "The onsets share the error of HSE06's gap. In our tests on 44 magnetic insulators of 3d metals, HSE06 missed the measured gap, mostly an edge of absorption, by 0.7 eV on average, and was usually too wide.", "The remaining notes are on the crystal's structure and ground state.", "In our tests on five chlorides and bromides, the gap in r²SCAN with a U was up to 1.5 eV too narrow.", "r²SCAN+U+rVV10 can choose the wrong magnetic order, or give one to a crystal that really has none.", "A U can give moments to a compound with one d electron that really has none, as it does the metal SrVO₃, and VO₂, whose ions really pair."], "caution": "Some of these results are doubtful; see the notes after them.", "values": {"refractive_index_at_long_wavelengths": 1.86, "electronic_permittivity": 3.46, "refractive_index_at_589_nm": 1.92, "refractive_index_at_589_nm_by_polarisation": {"at 30° from a": 1.83, "at 31° from c": 1.95, "along b": 1.97}, "birefringence_at_long_wavelengths": 0.106, "birefringence_at_589_nm": 0.141, "abbe_number": 16, "onset_of_direct_absorption_at_1_per_μm_eV": 2.76, "onset_above_band_gap_eV": 0.01, "onset_of_direct_absorption_at_10_per_μm_eV": 4.57, "direct_absorption_at_589_nm_per_μm": 0, "efficiency_of_an_ideal_solar_cell_0.5_μm_thick_by_direct_absorption_percent": 4.2}, "structure": {"cell": {"a": 6.182, "b": 11.52, "c": 7.008, "beta": 90.83}, "sites": [["K", "2e", 0.0607, 0.25, 0.367], ["Ti", "4f", 0.4007, 0.1086, 0.8507], ["Cl", "2e", 0.0965, 0.25, 0.8652], ["Cl", "2e", 0.5496, 0.25, 0.6192], ["Cl", "2e", 0.5576, 0.25, 0.0876], ["Cl", "4f", 0.2384, 0.503, 0.6241], ["Cl", "4f", 0.2631, 0.0016, 0.1231]], "relaxed_in": "r²SCAN+U+rVV10 (U = 1.4 eV on Ti)", "starting_structure": "a guess, made by putting other elements into another crystal's structure, and relaxing or resizing it with learned potentials"}, "ground_state": {"method": "r²SCAN+U+rVV10", "program": "dft", "energy_above_hull_meV_per_atom": 2, "magnetic_order": "antiferromagnetic"}, "notes_on_the_results": {"notes": ["Every transition is moved up by 0.88 eV, which makes the least direct gap 2.76 eV, as in HSE06. That is also its band gap, to within 0.02 eV.", "The transition across r²SCAN+U+rVV10's least direct gap, at Γ, is weak: its Kane energy 2|p|²/m is 0.03 eV, as a mean over polarisations. That is summed over the 2 transitions within about 0.03 eV of the lowest. No transition at that point up to 3.0 eV higher has a mean Kane energy of 1 eV.", "Some polarisation reaches 1 per μm at 2.76 eV, but from 3.47 to 3.75 eV none does, and only at 4.51 eV do they all. The first polarisation lies along b and the last at 33° from a, 90° apart. In between, the strongest absorption falls back to 0.00 per μm, at 3.55 eV.", "Up to 10 eV, the mean ε₂, smoothed by 0.1 eV, has peaks of 0.26 at 3.2 eV, 2.9 at 5.8 eV, 3.4 at 6.7 eV and 3.3 at 7.5 eV.", "Sunlight (AM1.5G) offers 3.5 mA/cm² above the band gap of 2.75 eV, of which a film 500 nm thick on a mirror, with no reflection at its front, absorbs 1.9. With only the radiative loss of a perfect absorber with that gap, a film's efficiency would be 4.2%.", "A weaker band lies below the main absorption, and the onset at 1 per μm may be either's."]}, "run_times": {"this_property": ["HSE06 single point with band energies (20 atoms, 18 k-points, bands at 7 k-points, spin-polarised): 67 s on 16 vCPUs (Intel Xeon).", "r²SCAN+U+rVV10 single point with independent-particle optics (20 atoms, 72 k-points, 193 bands, k·p interpolation between the k-points, spin-polarised): 78 s on 16 vCPUs (AMD EPYC).", "r²SCAN+U+rVV10 single point with independent-particle optics (20 atoms, 72 k-points, 1 k-point for the optics, 55 empty bands, spin-polarised): 3.0 min on 16 vCPUs (Intel Xeon).", "Together these used 86 vCPU-minutes."]}}